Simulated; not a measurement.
{"formula": "Ti2Fe2Pt2GaAl", "space_group": "P-4m2", "property": "electric field gradients and quadrupole couplings", "method": {"name": "r²SCAN", "program": "dft", "known_error": "These runs use the DFT code's usual PAW data, as the ground state did."}, "notes": ["The gradients are for atoms at rest. Vzz is the tensor's principal value of largest size. A coupling is the size of eQVzz/h, for the isotope's tabulated quadrupole moment Q (Stone, IAEA, INDC(NDS)-0833, 2021). A site's number counts its element's sites in the structure's order.", "Spin–orbit coupling is left out, which can move the gradients at and beside Pt. In our tests it moved some heavy elements' by next to nothing, and Bi's in Bi₂Se₃ by over half.", "We haven't compared a gradient at Pt with measurement, so the known error doesn't cover it.", "The gradients are those of the magnetic state, whose order, uneven filling of the orbitals or slight distortion can give a site a gradient or an asymmetry that the structure's symmetry forbids. Where it makes a site's atoms differ, the largest is given. An NQR line leaves out the hyperfine field of that order, which would split it.", "The remaining notes are on the crystal's structure and ground state.", "r²SCAN puts the magnetic metals Cr, Fe and Co too low in energy beside many of their compounds, so one that has been made can seem unstable, most of all where that element is among its competing phases.", "r²SCAN can give a metal moments that are too large, or that the real one lacks, and can choose the wrong order."], "caution": "Some of these results are doubtful; see the notes after them.", "values": {"sites": {"Ti1": {"Vzz_1e21_V_per_m2": -0.91, "asymmetry": 0.22, "isotope": "49Ti", "quadrupole_coupling_size_MHz": 5.44, "highest_NQR_line_MHz": 1.16}, "Ti2": {"Vzz_1e21_V_per_m2": 1.02, "asymmetry": 0.04, "isotope": "49Ti", "quadrupole_coupling_size_MHz": 6.08, "highest_NQR_line_MHz": 1.3}, "Fe": {"Vzz_1e21_V_per_m2": -0.9, "asymmetry": 0.03}, "Pt": {"Vzz_1e21_V_per_m2": -3.2, "asymmetry": 0.91, "Vzz_axis": "at right angles to c"}, "Ga": {"Vzz_1e21_V_per_m2": -0.27, "asymmetry": 0.78, "isotope": "69Ga", "quadrupole_coupling_size_MHz": 1.12, "highest_NQR_line_MHz": 0.612}, "Al": {"Vzz_1e21_V_per_m2": 0.14, "asymmetry": 0.62, "isotope": "27Al", "quadrupole_coupling_size_MHz": 0.512, "highest_NQR_line_MHz": 0.144}}}, "structure": {"cell": {"a": 4.293, "c": 6.058}, "sites": [["Ti", "1a", 0, 0, 0], ["Ti", "1c", 0.5, 0.5, 0.5], ["Fe", "2g", 0, 0.5, 0.2476], ["Pt", "2g", 0, 0.5, 0.7448], ["Ga", "1b", 0.5, 0.5, 0], ["Al", "1d", 0, 0, 0.5]], "relaxed_in": "r²SCAN", "starting_structure": "a calculated one from the Open Quantum Materials Database"}, "ground_state": {"method": "r²SCAN", "program": "dft", "energy_above_hull_meV_per_atom": 22, "magnetic_order": "antiferromagnetic"}, "notes_on_the_results": {"notes": ["By Löwdin's projections in the DFT code, Pt's d orbitals hold 8.91 electrons, and dxy + dx²−y² − (dxz + dyz)/2 − dz² is −0.01, with z along the axis of Vzz. These counts move charge from anions to cations, so they compare only between sites with like neighbours, and to about 0.03 electron. A positive imbalance makes Vzz more positive, but uneven p orbitals, which aren't counted, often outweigh it.", "The gradient at Pt is what is left of large parts that cancel.", "At Ti1, Ti2, Fe, Ga and Al, a coarser mesh of k-points may change the gradient by up to a quarter, or by 0.04 × 10²¹ V/m² where it is small.", "Where the asymmetry is near 1, Vzz's sign and axis say little.", "The remaining notes are on the crystal's structure and ground state.", "In its magnetic order, a distortion strains the crystal by up to 0.3%, which is averaged out in the structure that is given."]}, "run_times": {"this_property": ["r²SCAN single point with electric field gradients (16 atoms, 896 k-points, spin-polarised): 87 s on 16 vCPUs (AMD EPYC).", "r²SCAN single point with electric field gradients on a coarser k-mesh as a check (16 atoms, 392 k-points, spin-polarised): 2.5 min on 16 vCPUs (Intel Xeon).", "r²SCAN single point (16 atoms, 392 k-points, spin-polarised): 2.0 min on 16 vCPUs (AMD EPYC).", "Together these used 94 vCPU-minutes."]}}